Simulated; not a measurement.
{"formula": "CuAlO2", "space_group": "P6_3/mmc", "property": "core-level shift in X-ray photoemission", "of": {"line": "Cu 2p", "reference": "copper, in space group 225"}, "method": {"name": "r²SCAN without spin–orbit coupling, with a core electron taken out of one atom in a supercell of 72 atoms, and the valence electrons relaxed (ΔSCF). Our own script subtracts the reference crystal's result", "program": "VASP 6.6.1, with our DFT code and pydefect 0.10.1 for a charged supercell's images", "known_error": "In our tests on 16 lines of oxides with a gap, 11 shifts were 0.4 to 1.5 eV above the measured ones, by 1.1 on average, and the others, which were Ti's and those of the narrow-gap Bi₂O₂Se, were up to 0.8 below them."}, "notes": ["The hole leaves the supercell charged. The screening part includes a correction of +0.40 eV for its periodic images, with the electrons' permittivity of 4.2 to 5.8 that our DFT code gives in r²SCAN.", "Counted from the valence band's top, as the known error's measurements of such crystals are too, a shift tells as much of that top as of the atom's charge. Counted from the Fermi level, as most spectra are, the line would lie higher by up to that top's real distance from the conduction band. The top is r²SCAN's, whose error differs between kinds of state, so a small shift between two crystals with unlike tops may be the functional's.", "A positive shift is a higher binding energy than the reference's. The initial-state part is from the level's depth in the ground state, and the screening part is positive where the hole is screened less well than in the reference. Satellites, vibrations and surfaces are left out.", "The level's depth is from the crystal's own cell, and the screening part from two runs of the supercell with the same settings, with the hole and without. There the hole's atom is a species of its own, and the others may have softer PAW files.", "The reference was calculated at its measured structure.", "The remaining notes are on the crystal's structure and ground state.", "r²SCAN puts Cu's and Ag's filled d levels too high, so such a compound's gap is typically 0.8 to 1.5 eV too narrow, and can close."], "structure": {"cell": {"a": 2.845, "c": 11.295}, "sites": [["Cu", "2c", "1/3", "2/3", 0.25], ["Al", "2a", 0, 0, 0], ["O", "4f", "1/3", "2/3", 0.0853]], "relaxed_in": "r²SCAN", "starting_structure": "a measured one from the Crystallography Open Database"}, "values": {"binding_energy_from_the_valence_band_top_eV": 932.42, "binding_energy_shift_eV": -0.28, "initial_state_part_eV": -1.29, "screening_part_eV": 1.01, "counted_from": "the valence band's top", "reference_counted_from": "the Fermi level"}, "ground_state": {"method": "r²SCAN", "program": "our DFT code", "energy_above_hull_meV_per_atom": 0, "magnetic_order": "none"}, "run_times": {"this_property": ["Our DFT code, r²SCAN DFPT permittivity and Born charges with their ground state (8 atoms, 300 k-points, 400-point k-mesh for the field's response in a reduced basis): 81 s on 4 vCPUs (Intel Xeon).", "pydefect, image-charge correction: 2 s on 4 vCPUs (AMD EPYC).", "Its runs, timed or not, include those on its reference."]}}